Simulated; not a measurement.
{"property": "hyperfine couplings of a paramagnetic defect, as ESR and ENDOR would see them", "host": "SiGe, ordered as zinc blende (the real alloy is random)", "formula": "SiGe", "defect": "a vacancy of Ge next to a vacancy of Si", "symbol": "v_Ge–v_Si", "charge": -2, "spin_S": "1", "method": "Every coupling is calculated by DFT, and not measured, in the plane-wave PAW program VASP 6.6.1 (a patched build), with the tensors as in Szász, Hornos, Marsman and Gali (Phys. Rev. B 88, 075202). Each is under its method's name: the screened hybrid HSE06; DD-PBE0, an unscreened hybrid with a share of 1/ε∞ = 0.081 of exact exchange (with ε∞ from HSE06 in our DFT code); the meta-GGA r²SCAN; or the GGA PBEsol. With less exact exchange a trapped carrier tends to spread further. The cell has 216 sites, on r²SCAN's lattice from our DFT code, with the Γ point alone, a cutoff of 280 eV and the PAW files Ge_GW and Si_GW. The starting structure and the spin came from an earlier search over sites, shapes and spins, in r²SCAN and HSE06 in our DFT code. HSE06 relaxed it at that spin, aiming at forces under 0.05 eV/Å. Each method was then made self-consistent at that one structure and spin, from HSE06's orbitals. To show the one k-point's error, which is probably smaller in the hybrids, PBEsol was also run on a 2×2×2 Monkhorst–Pack mesh. It leaves out the frozen core's polarisation at Ge and Si. No quadrupole coupling is given for Ge, as the field gradient there depends too much on the PAW file or on spin–orbit coupling. No zero-field splitting is given, since this method can't give one for spins on heavier atoms or on separate anions. The calculation is scalar-relativistic, with no spin–orbit coupling, and so has no g shift and no orbital term. It has no vibrations either. Nuclear spins, moments and abundances are from EasySpin's table, after Stone (IAEA INDC(NDS)-0658 and 0650).", "lab_check": "For nuclei other than transition-metal guests' own, the method passed its check against 73 measured couplings of 45 centres: HSE06's median error in a coupling's size was 7%, with 65 within 30%. DD-PBE0's was 7%, r²SCAN's 10% and PBEsol's 19%. HSE06's median error in 16 measured quadrupole couplings' sizes was 8%, and 58 of 71 centres had the point group of their source's model. Signs weren't checked, and many of the measured values were read from abstracts or from others' tables. Another 8 measured centres have no finished calculation.", "known_error": "In tests in HSE06 on a few centres, the largest coupling of the atom with the most spin changed by up to 7% in a cell twice as large (5 centres, in SiC, AlN, Si₃N₄ and HfO₂), by up to 3% with a higher cutoff and finer grids (9 centres), and by under 1% when relaxed further (10). In the first two of those tests, weaker couplings changed by up to 11% and 6%. All of those were at the Γ point. For five more centres in smaller cells of InGaZnO₄, In₂O₃ and ZnO, three of them at a mean-value point, the higher cutoff and finer grids changed none by over 4%. In narrower gaps the spin reaches further, and the errors are larger: for Se⁺ in Si, in PBEsol, 512 sites on a mesh changed the nearest Si's coupling by about 20%, and a weaker one by over a factor of two. Each PAW file was tested on a few small radicals or free ions, against all-electron X2C in PySCF in the same functional, with the coupling's operator by our own code. Each isotope below has VASP's error in a for the worst test with s-like spin, and for the worst with pure p or d spin, whose a comes from polarisation alone, where there was such a test. Those errors are percentages of the all-electron HSE06 value, and a positive one lies on the side away from zero. With p or d spin, much of r²SCAN's and PBEsol's difference from HSE06 in a is this error in the core's treatment, so b and the atoms' spins compare the functionals more fairly. The field gradients weren't tested in that way. Quadrupole couplings of B, Zn, Ga, Ge and In may be somewhat off. Searching 61 defects again, with three times the random moves, found a lower state at 7 of their 183 stable charges (4%).", "definitions": "Couplings are for H = S·A·I, with the state's whole spin S, and include the sign of the isotope's magnetic moment. The isotropic part a is the contact term. The axial part b is half of the dipolar principal value of largest size, so an axial tensor has a + 2b along its axis and a − b across it. At g = 2, 28.0 MHz splits a line by 1 mT. Vzz is the electric field gradient's principal value of largest size, and η is |Vxx − Vyy|/|Vzz|. In the methods other than HSE06, b and Vzz are from the principal values whose axes lie nearest to HSE06's. An atom's spin is the net spin, in electrons, of all the space that is nearer to it than to any other atom, so a vacancy's is shared among its neighbours. The parts by angular momentum are those within its PAW sphere, which misses much of a diffuse orbital and can take in some of a neighbour's. Places are in Å from the defect's middle. They and the axes are in the Cartesian frame of the primitive cell below. A small v is a vacancy.", "notes": ["Another state, with Sz = 0, was relaxed too, and in HSE06 lies 0.03 eV above this one. That one has opposed spins, and so is a mixture of spin states, whose own energies usually lie further apart.", "In PBEsol and PBEsol on the mesh a level is partly filled, or a filled one lies above an empty one, so there the state isn't a gapped ground state at this spin."], "structure_in_HSE06": {"in_words": "A 4-fold site of Ge is empty. A 4-fold site of Si is empty. The two empty sites are 2.40 Å apart.", "atoms_as_element_x_y_z_spin": ["Si 1.70 0.00 -1.69 0.02", "Si 2.11 1.75 0.41 0.03", "Si -0.42 1.77 -2.09 0.03", "Ge -1.93 0.44 1.93 0.26", "Ge -1.99 -1.94 -0.51 0.32", "Ge 0.53 -1.95 1.99 0.32"]}, "spin_on_all_atoms_by_element": {"HSE06": {"Ge": 1.29, "Si": 0.71}, "DD-PBE0": {"Ge": 1.2, "Si": 0.8}, "r²SCAN": {"Ge": 1.24, "Si": 0.76}, "PBEsol": {"Ge": 1.13, "Si": 0.87}, "PBEsol on the mesh": {"Ge": 1.18, "Si": 0.82}}, "isotopes": {"⁷³Ge": {"I": "9/2", "γ/2π_MHz/T": -1.49, "Q_barn": -0.19, "natural_abundance_percent": 7.73, "tests_on_radicals": {"with s-like spin": {"all_electron_a_in_HSE06_MHz": -209, "VASP's_error_percent": {"HSE06": 1, "r²SCAN": -2, "PBEsol": 1}}, "with pure p spin": {"all_electron_a_in_HSE06_MHz": -60.2, "VASP's_error_percent": {"HSE06": -3, "r²SCAN": -14, "PBEsol": 0}}, "VASP's_error_in_b_in_HSE06_percent": 1}}, "²⁹Si": {"I": "1/2", "γ/2π_MHz/T": -8.465, "natural_abundance_percent": 4.6832, "tests_on_radicals": {"with s-like spin": {"all_electron_a_in_HSE06_MHz": -416, "VASP's_error_percent": {"HSE06": 1, "r²SCAN": -5, "PBEsol": 2}}, "with pure p spin": {"all_electron_a_in_HSE06_MHz": -145, "VASP's_error_percent": {"HSE06": 3, "r²SCAN": -15, "PBEsol": 8}}, "VASP's_error_in_b_in_HSE06_percent": -1}}}, "about_the_shells": "No symmetry was imposed on the runs. The approximate point group has those of the crystal's operations that keep the nearby atoms within 0.07 Å (0.2 Å in a flexible network, if its bonds match), and the main spins and their couplings within 15%, in HSE06 or on a mesh if one was run. Spins and tensors are averaged over it, since the supercell and its k-point often have less symmetry than the defect. Where they split like nuclei by more than that, the group found is too low. A shell is the nuclei of one element that lie about as far from the defect's middle and whose principal values match within about 5% of the largest, by symmetry or by chance. Its values are their mean, and its place, neighbours and axis are those of one of them. Only the defect's own atoms, those with the most spin and the most strongly coupled are given, and none that lies nearly as close to the defect's image in the next cell. The values are for one frozen structure, whose spin can be gathered on fewer atoms than ESR finds. A real centre that hops or tunnels between like distortions shows their average, and one on another of the host's sites may differ.", "approximate_point_group": "Cs", "shells": [{"nucleus": "⁷³Ge", "count": 1, "place_Å": "-1.93 0.44 1.93", "from_the_nearest_atom_with_the_most_spin_Å": 3.41, "neighbours": "3 Si at 2.41 to 2.44 Å", "spin_on_each_atom": {"HSE06": 0.263, "DD-PBE0": 0.221, "r²SCAN": 0.236, "PBEsol": 0.183, "PBEsol on the mesh": 0.204}, "spin_in_its_sphere_in_HSE06": {"s": 0.063, "p": 0.1, "d": 0.002}, "isotropic_a_MHz": {"HSE06": -115, "DD-PBE0": -96.2, "r²SCAN": -105, "PBEsol": -80.4, "PBEsol on the mesh": -84.0}, "axial_b_MHz": {"HSE06": -5.3, "DD-PBE0": -4.33, "r²SCAN": -4.83, "PBEsol": -3.4, "PBEsol on the mesh": -3.89}, "principal_values_in_HSE06_MHz": [-126, -110, -109], "axis_of_b_in_HSE06": "-0.56 0.60 0.56"}, {"nucleus": "⁷³Ge", "count": 2, "role": "the one with the most spin in HSE06", "place_Å": "0.53 -1.95 1.99", "neighbours": "3 Si at 2.41 to 2.42 Å", "spin_on_each_atom": {"HSE06": 0.32, "DD-PBE0": 0.267, "r²SCAN": 0.29, "PBEsol": 0.215, "PBEsol on the mesh": 0.243}, "spin_in_its_sphere_in_HSE06": {"s": 0.058, "p": 0.134, "d": 0.001}, "isotropic_a_MHz": {"HSE06": -103, "DD-PBE0": -84.8, "r²SCAN": -92.1, "PBEsol": -68.9, "PBEsol on the mesh": -75.5}, "axial_b_MHz": {"HSE06": -7.0, "DD-PBE0": -5.73, "r²SCAN": -6.49, "PBEsol": -4.47, "PBEsol on the mesh": -5.07}, "principal_values_in_HSE06_MHz": [-117, -96.1, -95.8], "axis_of_b_in_HSE06": "0.61 -0.57 0.56"}, {"nucleus": "²⁹Si", "count": 1, "caution": "Some of these results are doubtful; see the notes after them.", "place_Å": "1.70 0.00 -1.69", "from_the_nearest_atom_with_the_most_spin_Å": 4.33, "neighbours": "3 Ge at 2.47 to 2.62 Å and 2 Si at 2.77 to 2.79 Å", "spin_on_each_atom": {"HSE06": 0.017, "DD-PBE0": 0.03, "r²SCAN": 0.028, "PBEsol": 0.045, "PBEsol on the mesh": 0.033}, "spin_in_its_sphere_in_HSE06": {"s": 0.007, "d": 0.001}, "isotropic_a_MHz": {"HSE06": -32.2, "DD-PBE0": -57.2, "r²SCAN": -54.2, "PBEsol": -80.8, "PBEsol on the mesh": -50.1}, "axial_b_MHz": {"HSE06": -0.37, "DD-PBE0": -0.44, "r²SCAN": -0.59, "PBEsol": -0.37, "PBEsol on the mesh": -0.58}, "principal_values_in_HSE06_MHz": [-33.0, -32.0, -31.7], "axis_of_b_in_HSE06": "0.67 0.33 -0.67", "notes_on_the_results": {"caution": ["Between the one k-point and the mesh, PBEsol differs by over a third in this shell's largest hyperfine coupling, so every method is rough there."]}}, {"nucleus": "²⁹Si", "count": 4, "place_Å": "-0.70 1.97 3.36", "from_the_nearest_atom_with_the_most_spin_Å": 4.33, "neighbours": "4 Ge at 2.40 to 2.44 Å", "spin_on_each_atom": {"HSE06": 0.061, "DD-PBE0": 0.058, "r²SCAN": 0.059, "PBEsol": 0.053, "PBEsol on the mesh": 0.056}, "spin_in_its_sphere_in_HSE06": {"s": 0.004, "p": 0.018, "d": 0.003}, "isotropic_a_MHz": {"HSE06": -16.5, "DD-PBE0": -14.1, "r²SCAN": -17.8, "PBEsol": -11.8, "PBEsol on the mesh": -18.0}, "axial_b_MHz": {"HSE06": -3.15, "DD-PBE0": -2.95, "r²SCAN": -3.06, "PBEsol": -2.63, "PBEsol on the mesh": -2.53}, "principal_values_in_HSE06_MHz": [-22.8, -13.8, -13.0], "axis_of_b_in_HSE06": "0.61 0.61 0.51"}, {"nucleus": "²⁹Si", "count": 2, "place_Å": "-0.42 1.77 -2.09", "from_the_nearest_atom_with_the_most_spin_Å": 4.33, "neighbours": "3 Ge at 2.41 to 2.51 Å", "spin_on_each_atom": {"HSE06": 0.027, "DD-PBE0": 0.04, "r²SCAN": 0.039, "PBEsol": 0.049, "PBEsol on the mesh": 0.038}, "spin_in_its_sphere_in_HSE06": {"s": 0.004, "p": 0.008}, "isotropic_a_MHz": {"HSE06": -17.0, "DD-PBE0": -25.4, "r²SCAN": -26.1, "PBEsol": -30.5, "PBEsol on the mesh": -26.9}, "axial_b_MHz": {"HSE06": -1.36, "DD-PBE0": -1.96, "r²SCAN": -1.9, "PBEsol": -2.24, "PBEsol on the mesh": -1.6}, "principal_values_in_HSE06_MHz": [-19.7, -15.7, -15.5], "axis_of_b_in_HSE06": "0.62 -0.47 0.63"}, {"nucleus": "²⁹Si", "count": 2, "place_Å": "2.05 -0.71 3.42", "from_the_nearest_atom_with_the_most_spin_Å": 2.42, "neighbours": "4 Ge at 2.40 to 2.42 Å", "spin_on_each_atom": {"HSE06": 0.05, "DD-PBE0": 0.046, "r²SCAN": 0.045, "PBEsol": 0.04, "PBEsol on the mesh": 0.045}, "spin_in_its_sphere_in_HSE06": {"s": 0.003, "p": 0.014, "d": 0.003}, "isotropic_a_MHz": {"HSE06": -10.9, "DD-PBE0": -9.43, "r²SCAN": -11.6, "PBEsol": -7.85, "PBEsol on the mesh": -12.6}, "axial_b_MHz": {"HSE06": -2.62, "DD-PBE0": -2.37, "r²SCAN": -2.42, "PBEsol": -1.98, "PBEsol on the mesh": -2.05}, "principal_values_in_HSE06_MHz": [-16.2, -8.82, -7.82], "axis_of_b_in_HSE06": "0.62 0.51 0.60"}, {"nucleus": "²⁹Si", "count": 2, "place_Å": "-6.21 4.83 0.69", "from_the_nearest_atom_with_the_most_spin_Å": 8.06, "neighbours": "4 Ge at 2.40 to 2.42 Å", "spin_on_each_atom": {"HSE06": 0.017, "DD-PBE0": 0.017, "r²SCAN": 0.018, "PBEsol": 0.016, "PBEsol on the mesh": 0.018}, "spin_in_its_sphere_in_HSE06": {"s": 0.001, "p": 0.006}, "isotropic_a_MHz": {"HSE06": -6.34, "DD-PBE0": -6.33, "r²SCAN": -7.75, "PBEsol": -6.49, "PBEsol on the mesh": -8.68}, "axial_b_MHz": {"HSE06": -1.06, "DD-PBE0": -1.06, "r²SCAN": -1.1, "PBEsol": -0.98, "PBEsol on the mesh": -0.86}, "principal_values_in_HSE06_MHz": [-8.47, -5.33, -5.24], "axis_of_b_in_HSE06": "0.63 -0.60 0.49"}, {"nucleus": "⁷³Ge", "count": 2, "place_Å": "3.42 -4.80 2.05", "from_the_nearest_atom_with_the_most_spin_Å": 4.06, "neighbours": "4 Si at 2.40 to 2.43 Å", "spin_on_each_atom": {"HSE06": 0.032, "DD-PBE0": 0.031, "r²SCAN": 0.032, "PBEsol": 0.029, "PBEsol on the mesh": 0.03}, "spin_in_its_sphere_in_HSE06": {"s": 0.004, "p": 0.016, "d": 0.001}, "isotropic_a_MHz": {"HSE06": -6.21, "DD-PBE0": -5.67, "r²SCAN": -6.57, "PBEsol": -5.82, "PBEsol on the mesh": -6.6}, "axial_b_MHz": {"HSE06": -0.92, "DD-PBE0": -0.87, "r²SCAN": -0.93, "PBEsol": -0.77, "PBEsol on the mesh": -0.76}, "principal_values_in_HSE06_MHz": [-8.06, -5.36, -5.21], "axis_of_b_in_HSE06": "0.60 -0.58 0.56"}], "agreement_between_methods": {"about": "Each is against HSE06. The overlap is 1 − Σ|s − s′|/Σ(|s| + |s′|) over all atoms, and is 1 where their spins are the same. The counts and the mean are over the shells above that have a principal value of 5 MHz or more in HSE06, and the mean is of the changes' sizes, in the principal value whose axis lies nearest to that of HSE06's largest.", "DD-PBE0": {"overlap_of_the_atoms'_spins": 0.91, "shells_with_the_same_sign_of_a": "8 of 8", "same_strongest_shell": true, "mean_change_in_the_largest_principal_value_percent": 24}, "r²SCAN": {"overlap_of_the_atoms'_spins": 0.94, "shells_with_the_same_sign_of_a": "8 of 8", "same_strongest_shell": true, "mean_change_in_the_largest_principal_value_percent": 21}, "PBEsol": {"overlap_of_the_atoms'_spins": 0.81, "shells_with_the_same_sign_of_a": "8 of 8", "same_strongest_shell": true, "mean_change_in_the_largest_principal_value_percent": 44}}, "host_crystal": {"space_group": "F-43m", "primitive_cell_Å": ["2.7734 -2.7734 0.0000", "-2.7734 0.0000 -2.7734", "2.7734 2.7734 0.0000"], "supercell_matrix": [[3, 6, 3], [3, 0, 3], [3, 0, -3]], "nearest_image_Å": 16.6}, "run_times": ["a rough start in PBEsol or PBEsol+U, an HSE06 relaxation, and the couplings in HSE06 and then in the three other methods, and in PBEsol on a mesh, in VASP (214 atoms): 2,948 s on 32 vCPUs (Intel Xeon).", "a rough start in PBEsol or PBEsol+U and an HSE06 relaxation of the other state, in VASP (214 atoms): 6,215 s on 32 vCPUs (AMD EPYC)."]}